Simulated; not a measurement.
{"formula": "Sr2GeO4", "space_group": "P2_1/m", "property": "spin–orbit splittings at the band edges", "method": {"name": "r²SCAN with spin–orbit coupling", "program": "dft", "known_error": "In our tests on 11 semiconductors with no atom heavier than tellurium, r²SCAN's split-off energies were typically 5% under the measured ones (in Carrier and Wei, arXiv:cond-mat/0403409), while its gaps are usually too narrow, and its spin splittings have had only one test against measurement (Sakano et al., arXiv:1205.3005)."}, "notes": ["The bands, and so the gap, were made self-consistent with spin–orbit coupling, with no atom moved.", "The crystal has an inversion, which with time reversal keeps every level twofold, so no band's spins are split.", "The remaining notes are on the crystal's structure and ground state.", "The gap in r²SCAN is typically 20 to 30% too narrow, by our tests."], "structure": {"cell": {"a": 5.731, "b": 5.858, "c": 6.951, "beta": 109.32}, "sites": [["Sr", "2e", 0.1838, 0.25, 0.0312], ["Sr", "2e", 0.2893, 0.25, 0.5703], ["Ge", "2e", 0.7483, 0.25, 0.2015], ["O", "2e", 0.5494, 0.25, 0.3467], ["O", "2e", 0.5825, 0.25, 0.938], ["O", "4f", 0.0442, 0.5176, 0.7417]], "relaxed_in": "r²SCAN", "starting_structure": "a calculated one from the Open Quantum Materials Database"}, "values": {"r²SCAN_gap_without_the_coupling_eV": 4.39, "r²SCAN_gap_with_the_coupling_eV": 4.39, "valence_top_at": "Γ", "conduction_bottom_at": "Γ", "valence_spin_splitting_meV": 0, "valence_spin_splitting_coefficient_α_eV_Å": 0, "conduction_spin_splitting_meV": 0, "conduction_spin_splitting_coefficient_α_eV_Å": 0}, "ground_state": {"method": "r²SCAN", "program": "dft", "energy_above_hull_meV_per_atom": 71, "magnetic_order": "none"}, "notes_on_the_results": {"notes": ["Without the coupling, neither edge is a threefold level that lies clear of the other bands, so no split-off energy is given.", "The remaining notes are on the crystal's structure and ground state.", "The crystal lies 71 meV per atom above another structure of this formula, one from the Materials Project in space group Pna2_1."]}, "run_times": {"this_property": ["r²SCAN+SOC single point with band energies (14 atoms, 48 k-points, with a search for the band edges over many further k-points): 13 s on 16 vCPUs (AMD EPYC)."]}}